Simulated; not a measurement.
{"material": "amorphous SiO₂/largely crystalline HfO₂ with an oxide layer of 75% Sr and 25% Al", "family": "dipole layers between amorphous silica and largely crystalline hafnia", "design": {"dopant": "Al", "codopant": "Sr", "share": 75}, "added_cations_1e14_per_cm2": {"Al": 1.81, "Sr": 5.44}, "method": "Learned potentials made this structure. NEP89 quenched the two films, and PET-MAD relaxed them, and then, with every mass set to 25 u, melted the middle of the stack at 5000 K, held it at 3200 K for 4.5 ps, cooled it to 1400 K in 9 ps and then to 100 K, and relaxed it. r²SCAN at 500 eV (PAW, Γ point, dipole correction) then relaxed it for up to 12 steps, towards 0.12 eV/Å. Atoms tagged 0 stayed where the potentials put them, and those tagged 2 moved as one body. The undoped stacks' and crystalline oxides' values were calculated beforehand in the DFT code, with the same PAW files. A threshold shift is the vacuum step of a blank, which is the same stack with a layer of HfO₂, less this stack's.", "check_against_measurements": "This method missed its check: for six elements, differences between mean shifts were 0.32 V off, where 0.25 was allowed and predicting no change gives 0.44. That supports a large change's direction, and not its size. The other quantities are unchecked. Measured with Al alone, in other stacks: +40 mV for each 10¹⁴/cm² (Suarez-Segovia et al., IEEE Electron Device Letters), and +0.12 V for 0.56 nm of its oxide (Zheng et al., IEEE Transactions on Electron Devices, 2022). Measured with Sr alone, in other stacks: the most negative of five caps of unknown dose (Kirsch et al., Applied Physics Letters, 2008), whose shifts were 0.25 to 0.6 V in size (Sivasubramani et al., VLSI Symposium 2007).", "limits": "There is no silicon channel, gate metal or fixed charge, and the layer was put at the interface by hand. The potentials have no explicit long-range electrostatics. PET-MAD's energies favour large dipoles more than r²SCAN's do, so it probably exaggerates differences between layers. The slab's free faces can set its gap. The melt's height is fixed by an assumed volume for each oxide, which the added thickness mostly repeats.", "note": "This is one small glass. Its step scatters from glass to glass by 0.6 to 1.2 V, depending on the layer, so only the mean of many is a prediction. A state's shares are as the DFT code divides it among the atoms, and another division would give other shares.", "zero_of_the_shifts": "The blank only adds HfO₂ to HfO₂, which should shift nothing, yet its vacuum step lies 0.26 ± 0.05 V from that of the stack with no layer, for an unknown cause. So the zero of these shifts is unsure by about that much, and those from the blank were mostly more negative than the measured ones.", "threshold_shift_of_all_cells_V": {"mean": -0.864, "standard_error": 0.083, "cells": 128, "mean_from_the_stack_with_no_layer": -0.599}, "r2SCAN": {"vacuum_step_hafnia_less_silica_eV": -0.387, "slab_gap_eV": 3.989, "highest_filled_state_shares": {"O": 0.94, "Si": 0.03, "Hf": 0.02, "Sr": 0.01, "Al": 0.0}, "lowest_empty_state_shares": {"O": 0.67, "Si": 0.18, "Hf": 0.05, "Sr": 0.09, "Al": 0.01}, "threshold_shift_V": -1.206, "largest_force_left_eV_per_angstrom": 0.097, "dopants": {"Al": {"effective_coordination_number": 3.94, "oxygen_bond_angstrom": 1.759, "share_of_its_oxygens_on_Si": 0.0, "share_of_its_oxygens_on_Hf": 1.0}, "Sr": {"effective_coordination_number": 4.72, "oxygen_bond_angstrom": 2.494, "share_of_its_oxygens_on_Si": 0.43, "share_of_its_oxygens_on_Hf": 0.61}}, "Si_O_Si_bridges": 45, "oxygens_on_one_Si": 6, "O_O_bonds": 0}, "structure_from_the_learned_potentials": {"cell_angstrom": [10.5, 10.5, 29.0], "elements": "O O O Si O O Si O O Si Si Si O O Si Si O Si O Si O Si Si Si O O Si O Si O O O Si Si O O Si O O Si O O Si O O O O O O O O O O Si O Si Si O O Si O O O O O O O O Si O O O O O O O Hf Hf Hf Hf Hf Hf O Hf O Hf O O O O Hf O Hf O O O Hf O O Hf O O O O O O Hf Hf O O O O Hf Hf O O O O O O O O O O Hf O O O O O Hf Hf Hf Hf O Hf O Hf O O O O O Hf O O Sr Sr Al Sr O O Sr O O Al Sr Sr O O O", "tags": "10010000100000111011110111110010001010000100001011110011000110000111010121122221211111121222112222112211111121212121211121222121221122221212122111111111111111111", "positions_angstrom": [[1.479, 9.774, 12.71], [1.394, 6.51, 7.446], [8.62, 4.161, 5.189], [0.209, 6.611, 11.073], [8.257, 10.079, 8.728], [5.277, 7.773, 5.661], [3.845, 8.242, 6.228], [9.301, 0.424, 6.627], [3.062, 8.116, 11.355], [4.896, 7.31, 8.939], [1.675, 0.043, 8.814], [8.517, 4.153, 8.317], [9.757, 8.275, 7.36], [2.667, 0.768, 7.777], [8.412, 10.134, 10.402], [6.939, 2.371, 11.085], [5.648, 2.085, 12.052], [6.628, 7.547, 6.514], [3.885, 6.203, 9.545], [2.681, 9.675, 11.624], [4.086, 2.002, 9.943], [6.488, 7.836, 11.54], [4.367, 3.67, 6.232], [4.867, 7.725, 14.359], [9.878, 10.014, 11.093], [9.724, 5.397, 11.592], [8.177, 5.131, 11.197], [10.5, 7.743, 12.17], [2.022, 5.938, 6.064], [6.277, 7.185, 8.081], [7.598, 8.945, 11.162], [3.202, 4.806, 6.097], [3.911, 0.792, 6.767], [8.727, 9.536, 7.278], [6.484, 2.733, 9.576], [3.847, 7.892, 7.832], [10.39, 9.34, 12.541], [3.892, 2.138, 5.809], [4.679, 3.568, 7.821], [0.535, 7.675, 8.167], [0.061, 2.708, 6.358], [7.618, 3.703, 11.799], [7.195, 4.681, 5.859], [7.486, 8.92, 6.447], [1.434, 8.998, 8.411], [0.747, 5.16, 5.347], [9.565, 9.569, 13.877], [3.81, 9.864, 5.986], [10.425, 7.115, 9.57], [7.842, 1.057, 10.972], [5.802, 8.114, 12.977], [3.937, 0.177, 12.005], [7.202, 4.192, 7.397], [10.064, 4.243, 6.008], [5.455, 7.996, 10.303], [3.281, 6.478, 11.041], [5.148, 2.332, 8.749], [7.341, 6.294, 5.798], [0.371, 0.977, 8.613], [4.028, 1.806, 11.556], [2.175, 10.483, 10.315], [2.702, 7.331, 5.474], [9.688, 4.899, 7.46], [8.979, 2.593, 8.433], [5.714, 4.137, 5.381], [1.695, 5.96, 11.105], [3.092, 2.715, 12.399], [8.182, 4.995, 9.614], [9.943, 1.676, 7.482], [4.09, 5.536, 11.995], [5.21, 1.019, 7.763], [4.018, 9.032, 14.721], [9.994, 0.786, 23.811], [7.72, 2.446, 17.714], [2.043, 3.803, 15.449], [1.244, 3.179, 21.795], [2.997, 4.596, 22.276], [1.244, 1.934, 23.383], [8.25, 7.178, 23.386], [0.465, 4.692, 16.29], [6.496, 4.598, 22.276], [8.024, 2.693, 19.715], [9.551, 3.305, 15.775], [8.291, 8.634, 19.49], [4.635, 2.664, 15.095], [1.194, 2.963, 19.739], [6.085, 7.438, 15.448], [8.256, 8.428, 21.804], [6.535, 4.085, 20.048], [1.246, 5.707, 21.996], [9.997, 9.843, 22.289], [1.248, 8.428, 21.803], [3.004, 5.621, 18.528], [10.189, 4.501, 20.149], [10.0, 8.475, 23.766], [2.996, 8.477, 23.759], [8.245, 1.932, 23.381], [2.994, 3.229, 23.751], [3.93, 6.432, 14.32], [5.918, 6.343, 17.193], [9.995, 3.228, 23.756], [4.745, 0.458, 21.992], [2.771, 7.162, 19.81], [9.824, 7.255, 19.581], [6.455, 9.286, 20.11], [1.064, 6.272, 17.933], [4.621, 8.246, 19.75], [3.407, 2.858, 16.54], [4.747, 5.711, 21.988], [8.324, 10.078, 18.101], [6.493, 3.228, 23.747], [3.074, 4.314, 20.195], [2.994, 9.845, 22.285], [3.053, 0.22, 18.352], [3.0, 6.034, 23.804], [5.184, 6.485, 19.138], [8.248, 0.455, 21.997], [6.454, 1.516, 19.808], [3.844, 6.58, 17.003], [1.508, 9.361, 17.939], [2.995, 0.788, 23.807], [6.762, 4.799, 16.224], [1.243, 0.456, 21.998], [4.743, 3.184, 21.793], [6.495, 9.846, 22.285], [4.725, 9.512, 18.122], [6.497, 6.034, 23.804], [9.19, 4.977, 17.63], [8.251, 3.179, 21.795], [8.248, 5.708, 21.992], [6.404, 0.364, 17.903], [4.78, 2.965, 19.613], [4.744, 1.934, 23.377], [4.748, 7.181, 23.382], [9.996, 6.033, 23.809], [9.997, 4.594, 22.281], [7.432, 7.513, 17.938], [1.247, 7.18, 23.387], [2.857, 1.772, 19.672], [6.498, 8.476, 23.756], [2.94, 9.625, 20.158], [4.746, 8.433, 21.8], [6.493, 0.788, 23.805], [1.104, 8.385, 19.636], [4.38, 4.102, 17.949], [10.012, 1.998, 19.325], [5.196, 0.524, 14.233], [2.051, 4.702, 13.261], [10.106, 5.714, 18.883], [10.066, 1.114, 17.031], [7.191, 6.336, 11.662], [10.045, 9.64, 20.194], [2.13, 7.826, 15.748], [4.68, 1.585, 17.905], [6.693, 0.108, 16.024], [8.141, 3.852, 16.711], [8.112, 8.688, 15.671], [5.43, 4.514, 13.743], [2.201, 1.248, 16.851], [0.581, 6.093, 15.011], [1.643, 3.864, 18.003]]}, "structure_after_r2SCAN": {"cell_angstrom": [10.5, 10.5, 29.0], "elements": "O O O Si O O Si O O Si Si Si O O Si Si O Si O Si O Si Si Si O O Si O Si O O O Si Si O O Si O O Si O O Si O O O O O O O O O O Si O Si Si O O Si O O O O O O O O Si O O O O O O O Hf Hf Hf Hf Hf Hf O Hf O Hf O O O O Hf O Hf O O O Hf O O Hf O O O O O O Hf Hf O O O O Hf Hf O O O O O O O O O O Hf O O O O O Hf Hf Hf Hf O Hf O Hf O O O O O Hf O O Sr Sr Al Sr O O Sr O O Al Sr Sr O O O", "tags": "10010000100000111011110111110010001010000100001011110011000110000111010121122221211111121222112222112211111121212121211121222121221122221212122111111111111111111", "positions_angstrom": [[1.674, 9.746, 12.649], [1.394, 6.51, 7.446], [8.62, 4.161, 5.189], [0.173, 6.648, 11.058], [8.257, 10.079, 8.728], [5.277, 7.773, 5.661], [3.845, 8.242, 6.228], [9.301, 0.424, 6.627], [3.113, 7.987, 11.334], [4.896, 7.31, 8.939], [1.675, 0.043, 8.814], [8.517, 4.153, 8.317], [9.757, 8.275, 7.36], [2.667, 0.768, 7.777], [8.517, 10.116, 10.374], [6.966, 2.33, 11.042], [5.659, 2.095, 11.981], [6.628, 7.547, 6.514], [3.978, 6.161, 9.601], [2.845, 9.578, 11.55], [4.097, 1.997, 9.932], [6.611, 7.87, 11.443], [4.367, 3.67, 6.232], [5.391, 7.842, 14.32], [10.003, 10.107, 11.05], [9.665, 5.467, 11.624], [8.145, 5.125, 11.184], [10.55, 7.812, 12.13], [2.022, 5.938, 6.064], [6.277, 7.185, 8.081], [7.858, 8.773, 10.984], [3.202, 4.806, 6.097], [3.911, 0.792, 6.767], [8.727, 9.536, 7.278], [6.524, 2.686, 9.53], [3.847, 7.892, 7.832], [10.571, 9.418, 12.479], [3.892, 2.138, 5.809], [4.679, 3.568, 7.821], [0.535, 7.675, 8.167], [0.061, 2.708, 6.358], [7.687, 3.647, 11.732], [7.195, 4.681, 5.859], [7.486, 8.92, 6.447], [1.434, 8.998, 8.411], [0.747, 5.16, 5.347], [9.836, 9.728, 13.834], [3.81, 9.864, 5.986], [10.378, 7.137, 9.552], [7.818, 0.966, 11.002], [6.173, 8.384, 12.903], [4.163, 0.006, 11.869], [7.202, 4.192, 7.397], [10.064, 4.243, 6.008], [5.502, 8.059, 10.272], [3.223, 6.336, 11.056], [5.148, 2.332, 8.749], [7.341, 6.294, 5.798], [0.371, 0.977, 8.613], [4.084, 1.652, 11.525], [2.29, 10.413, 10.27], [2.702, 7.331, 5.474], [9.688, 4.899, 7.46], [8.979, 2.593, 8.433], [5.714, 4.137, 5.381], [1.612, 5.922, 11.002], [2.996, 2.352, 12.371], [8.198, 5.012, 9.6], [9.943, 1.676, 7.482], [3.787, 5.206, 11.985], [5.21, 1.019, 7.763], [4.618, 9.112, 14.916], [10.686, 0.533, 23.574], [8.395, 2.197, 17.403], [2.778, 3.832, 15.173], [1.937, 2.926, 21.558], [3.69, 4.343, 22.04], [1.937, 1.681, 23.146], [8.943, 6.925, 23.149], [1.133, 4.54, 16.12], [7.189, 4.344, 22.039], [8.761, 2.601, 19.422], [10.263, 3.159, 15.481], [8.958, 8.419, 19.265], [5.209, 2.466, 14.923], [1.899, 2.725, 19.495], [6.643, 7.281, 15.247], [8.948, 8.175, 21.567], [7.228, 3.924, 19.799], [1.939, 5.454, 21.759], [10.69, 9.59, 22.052], [1.94, 8.175, 21.566], [3.708, 5.419, 18.316], [10.868, 4.253, 19.928], [10.693, 8.222, 23.529], [3.688, 8.224, 23.522], [8.938, 1.678, 23.144], [3.686, 2.976, 23.514], [4.369, 6.692, 13.978], [6.569, 6.118, 16.964], [10.687, 2.974, 23.52], [5.438, 0.205, 21.755], [3.436, 6.968, 19.56], [10.49, 7.032, 19.363], [7.146, 9.064, 19.907], [1.696, 6.031, 17.721], [5.302, 8.072, 19.517], [3.99, 2.686, 16.36], [5.44, 5.458, 21.751], [8.984, 9.818, 17.827], [7.186, 2.975, 23.51], [3.752, 4.085, 19.957], [3.686, 9.592, 22.048], [3.742, -0.01, 18.076], [3.693, 5.781, 23.568], [5.762, 6.287, 18.862], [8.94, 0.202, 21.76], [7.21, 1.377, 19.54], [4.482, 6.233, 16.664], [2.192, 9.122, 17.685], [3.688, 0.535, 23.57], [7.456, 4.626, 16.0], [1.936, 0.203, 21.761], [5.436, 2.932, 21.556], [7.188, 9.593, 22.048], [5.451, 9.328, 17.908], [7.19, 5.782, 23.567], [9.832, 4.629, 17.512], [8.944, 2.926, 21.558], [8.941, 5.455, 21.756], [7.113, 0.252, 17.635], [5.488, 2.744, 19.382], [5.437, 1.681, 23.14], [5.441, 6.928, 23.146], [10.689, 5.78, 23.572], [10.69, 4.341, 22.044], [8.089, 7.245, 17.753], [1.94, 6.926, 23.15], [3.539, 1.537, 19.42], [7.191, 8.224, 23.52], [3.632, 9.415, 19.897], [5.439, 8.18, 21.564], [7.186, 0.535, 23.568], [1.77, 8.175, 19.402], [5.087, 3.89, 17.738], [10.709, 1.807, 19.013], [5.866, 0.416, 14.018], [1.719, 4.193, 12.946], [10.747, 5.485, 18.695], [10.717, 0.881, 16.714], [7.088, 6.281, 11.614], [10.727, 9.425, 19.947], [2.702, 7.606, 15.554], [5.341, 1.391, 17.67], [7.358, -0.05, 15.775], [8.815, 3.63, 16.426], [8.714, 8.476, 15.555], [5.304, 4.516, 13.704], [2.807, 1.075, 16.64], [0.989, 5.945, 14.844], [2.362, 3.648, 17.756]]}, "run_times": ["melt and quench of 2 cells with the learned potential PET-MAD, 64 runs (161 atoms): 2,512 to 5,317 s each on 4 vCPUs (AMD EPYC, Intel Xeon).", "r²SCAN relaxation, 128 runs (161 atoms): 124 to 1,238 s each on 16 vCPUs (AMD EPYC, Intel Xeon).", "HSE06 single point, 4 runs (161 atoms): 548 to 778 s each on 16 vCPUs (AMD EPYC, Intel Xeon)."]}